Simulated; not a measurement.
{"formula": "CsC2O2", "space_group": "C2/m", "property": "Bader charges", "method": {"name": "r²SCAN, with Bader's analysis of the density", "program": "our DFT code", "known_error": "In our tests on over 100 crystals, our DFT code's and VASP's mean charges of an element differed by 0.01 e in the median, and by about 0.3 e at most, in perchlorates, where our DFT code's match a calculation with all the electrons."}, "notes": ["A Bader charge is not an oxidation state: in a salt it's usually smaller, and in an alloy it also counts how the atoms share the space.", "Our own script averages the atoms' charges, and gives any maximum of the density on a bond between two like atoms of a non-metal or metalloid to those atoms.", "The remaining notes are on the crystal's structure and ground state.", "The gap in r²SCAN is typically 20 to 30% too narrow, by our tests."], "values": {"mean_charges_e": {"Cs": 0.91, "C": 0.84, "O": -1.3}, "mean_basin_volumes_Å3": {"Cs": 35.9, "C": 8.5, "O": 18.8}}, "structure": {"cell": {"a": 11.116, "b": 7.018, "c": 4.836, "beta": 92.25}, "sites": [["Cs", "4i", 0.154, 0, 0.2977], ["C", "8j", 0.0476, 0.3948, 0.8975], ["O", "8j", 0.1045, 0.2672, 0.7779]], "relaxed_in": "r²SCAN", "starting_structure": "a calculated one from the Materials Project"}, "ground_state": {"method": "r²SCAN", "program": "our DFT code", "energy_above_hull_meV_per_atom": 239, "magnetic_order": "none"}, "notes_on_the_results": {"notes": ["The basins leave out 4% of the cell, where the density is under 0.001 electrons per bohr³."]}, "run_times": {"this_property": ["Our DFT code, r²SCAN single point with Bader charges (10 atoms, 243 k-points): 15 s on 4 vCPUs (AMD EPYC)."]}}